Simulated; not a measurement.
{"formula": "LaNiRhZn", "space_group": "R3m", "property": "Bader charges", "method": {"name": "r²SCAN, with Bader's analysis of the density", "program": "our DFT code", "known_error": "In our tests on over 100 crystals, our DFT code's and VASP's mean charges of an element differed by 0.01 e in the median, and by about 0.3 e at most, in perchlorates, where our DFT code's match a calculation with all the electrons."}, "notes": ["A Bader charge is not an oxidation state: in a salt it's usually smaller, and in an alloy it also counts how the atoms share the space.", "Our own script averages the atoms' charges, and gives any maximum of the density on a bond between two like atoms of a non-metal or metalloid to those atoms.", "Electrons between the atoms, as in an electride, count as an atom's unless the density has a maximum there."], "values": {"mean_charges_e": {"La": 1.45, "Ni": -0.45, "Rh": -1.0, "Zn": 0.01}, "mean_basin_volumes_Å3": {"La": 22.8, "Ni": 16.3, "Rh": 21.6, "Zn": 16.0}}, "structure": {"cell": {"a": 4.313, "c": 14.298}, "sites": [["La", "3a", 0, 0, 0], ["Ni", "3a", 0, 0, 0.1894], ["Rh", "3a", 0, 0, 0.803], ["Zn", "3a", 0, 0, 0.4995]], "relaxed_in": "r²SCAN", "starting_structure": "a calculated one from the Alexandria database"}, "ground_state": {"method": "r²SCAN", "program": "our DFT code", "energy_above_hull_meV_per_atom": 76, "magnetic_order": "none"}, "run_times": {"this_property": ["Our DFT code, r²SCAN single point with Bader charges (4 atoms, 3,125 k-points): 52 s on 4 vCPUs (AMD EPYC)."]}}